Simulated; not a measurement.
{"formula": "CaYCuTe3", "space_group": "P2_1/m", "property": "band gap", "method": {"name": "HSE06, without phonons or spin–orbit coupling, but for the values that name the coupling", "program": "dft", "known_error": "In our tests on 80 compounds of Cu or Ag, HSE06 missed the measured gap by 0.35 eV on average, and was usually too narrow."}, "notes": ["The change that spin–orbit coupling makes to the gap is from HSE06 made self-consistent with it.", "Coordinates of k are in the reciprocal axes of the conventional cell."], "structure": {"cell": {"a": 8.533, "b": 4.222, "c": 9.896, "beta": 102.46}, "sites": [["Ca", "2e", 0.1953, 0.25, 0.2737], ["Y", "2e", 0.6775, 0.25, 0.1677], ["Cu", "2e", 0.073, 0.25, 0.579], ["Te", "2e", 0.0748, 0.25, 0.8493], ["Te", "2e", 0.5844, 0.25, 0.8435], ["Te", "2e", 0.7567, 0.25, 0.4793]], "relaxed_in": "r²SCAN+rVV10", "starting_structure": "a calculated one from the Alexandria database"}, "values": {"band_gap_eV": 1.07, "gap_type": "indirect, but nearly direct", "valence_top_at": "Γ", "conduction_bottom_at": "zone-boundary point k = (0, 0, 0.5)", "least_direct_gap_eV": 1.08, "least_direct_gap_at": "Γ", "band_gap_with_spin_orbit_eV": 0.9, "least_direct_gap_with_spin_orbit_eV": 0.91}, "ground_state": {"method": "r²SCAN+rVV10", "program": "dft", "energy_above_hull_meV_per_atom": 18, "band_gap_eV": 0.58, "band_gap_with_spin_orbit_eV": 0.49, "magnetic_order": "none"}, "run_times": {"this_property": ["HSE06 single point with band energies, 2 runs (12 atoms): 20 s (12 k-points, bands at 1 k-point) and 50 s (48 k-points, bands at 2 k-points) on 16 vCPUs (AMD EPYC).", "HSE06 single point (12 atoms, 48 k-points): 3.0 min on 16 vCPUs (AMD EPYC).", "HSE06+SOC single point with band energies (12 atoms, 12 k-points, bands at 1 k-point): 1.8 min on 32 vCPUs (AMD EPYC).", "Together these used 2.1 vCPU-hours."]}}